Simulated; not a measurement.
{"material": "amorphous SiO₂/largely crystalline HfO₂ with an oxide layer of 50% Ce and 50% Gd", "family": "dipole layers between amorphous silica and largely crystalline hafnia", "design": {"dopant": "Ce", "codopant": "Gd", "share": 50}, "added_cations_1e14_per_cm2": {"Ce": 3.63, "Gd": 3.63}, "method": "Learned potentials made this structure. NEP89 quenched the two films, and PET-MAD relaxed them, and then, with every mass set to 25 u, melted the middle of the stack at 5000 K, held it at 3200 K for 4.5 ps, cooled it to 1400 K in 9 ps and then to 100 K, and relaxed it. r²SCAN in VASP at 420 eV (PAW, Γ point, dipole correction) then relaxed it for up to 12 steps, towards 0.12 eV/Å. Atoms tagged 0 stayed where the potentials put them, and those tagged 2 moved as one body. A threshold shift is the vacuum step of a blank, which is the same stack with a layer of HfO₂, less this stack's. The learned potential is poor for open 4f shells, so it melted Y in place of Gd, and only the DFT relaxation tells the two apart. There Gd is trivalent, with its 4f electrons held in the core, so their levels are left out of the gap. Our DFT code has no PAW file of Eu, Gd or Yb with 4f in the core, so VASP calculated these cells. The undoped ones are our DFT code's.", "check_against_measurements": "This method missed its check: for six elements, differences between mean shifts were 0.32 V off, where 0.25 was allowed and predicting no change gives 0.44. That supports a large change's direction, and not its size. The other quantities are unchecked. No measured shift was compared for Ce. Measured with Gd alone, in other stacks: about −0.35 V from a cap of unknown dose, though +0.11 V without the gate's silicon overlayer (Caraveo-Frescas et al., Applied Physics Letters, 2012).", "limits": "There is no silicon channel, gate metal or fixed charge, and the layer was put at the interface by hand. The potentials have no explicit long-range electrostatics. PET-MAD's energies favour large dipoles more than r²SCAN's do, so it probably exaggerates differences between layers. The slab's free faces can set its gap. The melt's height is fixed by an assumed volume for each oxide, which the added thickness mostly repeats.", "note": "This is one small glass. Its step scatters from glass to glass by 0.6 to 1.2 V, depending on the layer, so only the mean of many is a prediction. A state's shares are of its weight inside VASP's PAW spheres, and another division would give other shares.", "zero_of_the_shifts": "The blank only adds HfO₂ to HfO₂, which should shift nothing, yet its vacuum step lies 0.26 ± 0.05 V from that of the stack with no layer, for an unknown cause. So the zero of these shifts is unsure by about that much, and those from the blank were mostly more negative than the measured ones.", "threshold_shift_of_all_cells_V": {"mean": -0.372, "standard_error": 0.061, "cells": 125, "mean_from_the_stack_with_no_layer": -0.116}, "r2SCAN": {"vacuum_step_hafnia_less_silica_eV": -1.219, "slab_gap_eV": 0.774, "highest_filled_state_shares": {"Si": 0.0, "O": 0.95, "Hf": 0.05, "Ce": 0.0, "Gd": 0.0}, "lowest_empty_state_shares": {"Si": 0.0, "O": 0.01, "Hf": 0.0, "Ce": 0.99, "Gd": 0.0}, "threshold_shift_V": -1.183, "largest_force_left_eV_per_angstrom": 0.128, "dopants": {"Ce": {"effective_coordination_number": 4.62, "oxygen_bond_angstrom": 2.215, "share_of_its_oxygens_on_Si": 0.47, "share_of_its_oxygens_on_Hf": 0.47}, "Gd": {"effective_coordination_number": 5.85, "oxygen_bond_angstrom": 2.315, "share_of_its_oxygens_on_Si": 0.6, "share_of_its_oxygens_on_Hf": 0.45}}, "Si_O_Si_bridges": 41, "oxygens_on_one_Si": 15, "O_O_bonds": 0}, "structure_from_the_learned_potentials": {"cell_angstrom": [10.5, 10.5, 29.0], "elements": "Si O O O O O Si Si Si O O Si O O O O Si O Si O O Si Si O O O Si O O Si O O Si Si O Si O Si O O Si Si Si O O O O O Si O O O O O O O O O Si O O O Si O Si O Si O O O Si O Hf Hf Hf O O O O O O O O O O O O Hf Hf Hf O O Hf Hf Hf O Hf Hf O Hf Hf O O O O O Hf O O O Hf Hf O Hf O O O Hf O Hf O O O O O O O O Hf O O O O O O Hf Hf Hf O Hf O O O O O Ce Gd Gd O O Gd O O O O Ce O O O Ce Gd Ce O O O O", "tags": "1110001011101001010110000001010001111000110010010101001010110110100101012222112221122111111211222121212111221111211122122111122222122121222111221111111111111111111111", "positions_angstrom": [[10.228, 5.636, 10.778], [9.183, 5.259, 9.615], [6.249, 9.532, 10.296], [1.648, 9.165, 5.416], [3.771, 7.743, 5.038], [7.476, 1.032, 5.679], [10.085, 0.605, 11.463], [8.667, 5.42, 8.092], [9.454, 6.449, 13.565], [9.307, 9.868, 12.04], [3.243, 2.842, 10.743], [5.131, 8.196, 5.825], [6.826, 0.796, 12.29], [7.151, 5.95, 7.972], [3.136, 3.356, 6.982], [6.306, 8.796, 12.815], [9.757, 3.975, 6.07], [7.686, 3.15, 12.755], [4.71, 3.02, 6.954], [4.723, 0.862, 9.891], [1.979, 4.379, 9.092], [0.182, 9.459, 6.032], [2.316, 7.725, 5.734], [6.136, 0.165, 7.701], [9.752, 8.157, 5.695], [8.655, 4.036, 7.258], [6.038, 0.501, 6.142], [0.798, 1.146, 12.443], [9.465, 2.635, 5.265], [2.18, 4.092, 10.674], [4.958, 1.707, 6.016], [1.26, 6.576, 5.315], [10.224, 6.617, 5.88], [2.467, 6.927, 10.954], [8.075, 3.973, 15.564], [4.746, 2.468, 10.064], [0.141, 5.453, 14.033], [5.891, 5.716, 6.984], [1.317, 1.88, 8.283], [0.708, 3.971, 6.787], [6.183, 0.338, 9.305], [7.746, 5.52, 15.84], [0.189, 0.71, 8.442], [9.818, 6.382, 7.451], [2.646, 7.595, 12.387], [0.458, 9.828, 7.608], [9.933, 0.17, 5.316], [5.924, 2.984, 11.034], [9.016, 1.282, 6.033], [0.264, 4.64, 16.726], [6.062, 6.858, 5.809], [0.129, 0.311, 9.969], [9.345, 1.273, 7.653], [4.539, 5.926, 7.875], [3.408, 7.467, 9.733], [2.402, 7.455, 7.345], [9.27, 6.146, 11.982], [9.585, 5.311, 5.142], [7.4, 2.114, 11.377], [0.9, 6.733, 10.477], [4.741, 8.423, 7.396], [4.345, 10.358, 12.31], [4.1, 3.128, 15.556], [5.104, 2.772, 8.498], [5.863, 10.013, 11.828], [5.697, 9.625, 5.319], [1.774, 3.389, 7.852], [0.589, 4.232, 11.192], [5.662, 4.224, 6.384], [6.258, 5.887, 16.459], [3.788, 7.325, 8.152], [7.334, 1.363, 9.816], [4.373, 4.367, 23.522], [7.873, 9.62, 23.54], [6.123, 1.703, 22.425], [7.873, 0.588, 22.148], [9.521, 1.708, 20.305], [8.064, 6.285, 14.427], [6.125, 8.326, 23.909], [4.374, 3.114, 21.937], [7.877, 8.369, 21.955], [8.582, 9.444, 16.137], [0.804, 9.968, 16.463], [6.121, 5.515, 23.955], [6.12, 0.269, 23.961], [2.663, 1.894, 20.366], [4.488, 2.937, 13.968], [4.187, 6.86, 16.385], [2.974, 10.258, 16.65], [6.712, 6.367, 18.474], [6.39, 8.3, 18.201], [4.373, 0.587, 22.14], [0.845, 7.953, 19.826], [10.058, 5.263, 18.44], [4.373, 9.622, 23.537], [0.873, 0.588, 22.141], [0.873, 4.369, 23.527], [7.966, 2.327, 19.243], [4.375, 8.367, 21.954], [6.526, 9.862, 16.767], [7.872, 4.367, 23.526], [2.198, 7.145, 15.576], [2.623, 0.272, 23.958], [6.444, 0.268, 15.005], [3.116, 4.394, 15.992], [2.671, 7.077, 20.252], [2.625, 6.957, 22.434], [9.62, 3.075, 23.9], [7.864, 1.091, 17.603], [6.203, 1.762, 20.027], [4.403, 8.068, 19.568], [0.88, 1.234, 19.567], [9.626, 8.328, 23.911], [9.645, 0.772, 16.386], [3.328, 8.456, 17.704], [4.623, 6.186, 18.342], [7.874, 5.843, 22.142], [9.622, 1.706, 22.429], [5.146, 8.561, 15.826], [9.625, 6.958, 22.435], [2.625, 5.516, 23.955], [4.092, 9.955, 19.814], [2.35, 1.219, 18.04], [9.822, 6.735, 20.175], [2.991, 10.053, 14.689], [2.624, 3.076, 23.893], [0.868, 3.115, 21.943], [9.624, 0.271, 23.962], [2.623, 1.704, 22.424], [7.873, 3.116, 21.94], [8.584, 6.252, 17.136], [9.623, 5.516, 23.955], [0.875, 5.84, 22.141], [8.206, 4.315, 18.902], [0.874, 8.366, 21.953], [1.487, 3.085, 16.917], [0.873, 9.622, 23.536], [6.124, 6.958, 22.434], [6.122, 3.074, 23.894], [4.358, 1.289, 19.202], [4.188, 3.359, 18.755], [0.58, 9.832, 19.401], [4.374, 5.84, 22.136], [2.623, 8.328, 23.907], [4.343, 6.397, 14.431], [6.778, 2.401, 14.56], [4.251, 8.521, 13.695], [2.904, 1.338, 13.337], [2.927, 5.356, 11.367], [5.519, 3.001, 16.278], [2.452, 5.488, 13.901], [9.136, 1.964, 11.396], [10.388, 2.003, 17.937], [3.016, 1.912, 15.78], [1.808, 3.379, 13.427], [3.201, 4.42, 20.018], [0.629, 7.031, 18.046], [0.43, 2.184, 15.483], [6.016, 6.897, 20.303], [0.262, 7.855, 16.052], [8.166, 9.62, 13.783], [10.232, 3.001, 13.497], [9.863, 7.968, 13.981], [4.865, 0.403, 17.431], [1.293, 4.116, 18.985], [8.882, 1.205, 14.539]]}, "structure_after_r2SCAN": {"cell_angstrom": [10.5, 10.5, 29.0], "elements": "Si O O O O O Si Si Si O O Si O O O O Si O Si O O Si Si O O O Si O O Si O O Si Si O Si O Si O O Si Si Si O O O O O Si O O O O O O O O O Si O O O Si O Si O Si O O O Si O Hf Hf Hf O O O O O O O O O O O O Hf Hf Hf O O Hf Hf Hf O Hf Hf O Hf Hf O O O O O Hf O O O Hf Hf O Hf O O O Hf O Hf O O O O O O O O Hf O O O O O O Hf Hf Hf O Hf O O O O O Ce Gd Gd O O Gd O O O O Ce O O O Ce Gd Ce O O O O", "tags": "1110001011101001010110000001010001111000110010010101001010110110100101012222112221122111111211222121212111221111211122122111122222122121222111221111111111111111111111", "positions_angstrom": [[10.239, 5.45, 10.794], [9.215, 5.172, 9.593], [6.179, 9.374, 10.227], [1.648, 9.165, 5.416], [3.771, 7.743, 5.038], [7.476, 1.032, 5.679], [10.074, 0.398, 11.463], [8.667, 5.42, 8.092], [9.446, 6.108, 13.586], [9.296, 9.606, 11.922], [3.261, 2.766, 10.683], [5.131, 8.196, 5.825], [6.78, 0.546, 12.3], [7.151, 5.95, 7.972], [3.136, 3.356, 6.982], [6.332, 8.492, 12.687], [9.757, 3.975, 6.07], [7.636, 2.86, 12.857], [4.71, 3.02, 6.954], [4.718, 0.789, 9.868], [1.979, 4.387, 9.08], [0.182, 9.459, 6.032], [2.316, 7.725, 5.734], [6.136, 0.165, 7.701], [9.752, 8.157, 5.695], [8.655, 4.036, 7.258], [6.038, 0.501, 6.142], [0.747, 0.853, 12.517], [9.465, 2.635, 5.265], [2.203, 3.996, 10.627], [4.958, 1.707, 6.016], [1.26, 6.576, 5.315], [10.224, 6.617, 5.88], [2.465, 6.822, 10.982], [8.137, 3.54, 15.468], [4.766, 2.391, 10.051], [0.091, 5.105, 14.108], [5.891, 5.716, 6.984], [1.317, 1.88, 8.283], [0.708, 3.971, 6.787], [6.167, 0.227, 9.303], [7.753, 5.054, 15.825], [0.189, 0.71, 8.442], [9.818, 6.382, 7.451], [2.651, 7.434, 12.437], [0.458, 9.828, 7.608], [9.933, 0.17, 5.316], [5.956, 2.831, 11.051], [9.016, 1.282, 6.033], [0.28, 3.992, 16.713], [6.062, 6.858, 5.809], [0.152, 0.29, 9.963], [9.345, 1.273, 7.653], [4.539, 5.926, 7.875], [3.366, 7.395, 9.742], [2.402, 7.455, 7.345], [9.238, 5.819, 12.014], [9.585, 5.311, 5.142], [7.376, 1.902, 11.43], [0.881, 6.596, 10.564], [4.741, 8.423, 7.396], [4.329, 10.078, 12.324], [4.154, 2.806, 15.616], [5.104, 2.772, 8.498], [5.83, 9.761, 11.791], [5.697, 9.625, 5.319], [1.774, 3.389, 7.852], [0.636, 4.069, 11.198], [5.662, 4.224, 6.384], [6.266, 5.411, 16.417], [3.788, 7.325, 8.152], [7.351, 1.184, 9.864], [4.433, 3.671, 23.49], [7.933, 8.924, 23.508], [6.183, 1.007, 22.393], [7.933, -0.108, 22.116], [9.598, 0.998, 20.289], [8.088, 5.975, 14.504], [6.185, 7.629, 23.877], [4.434, 2.418, 21.905], [7.937, 7.673, 21.923], [8.621, 8.924, 16.149], [0.813, 9.407, 16.466], [6.181, 4.819, 23.923], [6.18, -0.427, 23.929], [2.694, 1.249, 20.359], [4.493, 2.569, 14.02], [4.105, 6.294, 16.394], [3.089, 9.6, 16.746], [6.724, 5.873, 18.432], [6.431, 7.785, 18.223], [4.433, -0.109, 22.108], [0.912, 7.274, 19.793], [10.073, 4.646, 18.417], [4.432, 8.926, 23.505], [0.933, -0.108, 22.109], [0.933, 3.673, 23.496], [8.011, 1.688, 19.348], [4.435, 7.671, 21.922], [6.556, 9.334, 16.783], [7.932, 3.671, 23.494], [2.152, 6.692, 15.588], [2.683, -0.425, 23.926], [6.429, -0.292, 15.021], [3.25, 4.113, 16.069], [2.715, 6.373, 20.24], [2.685, 6.261, 22.402], [9.68, 2.379, 23.869], [7.926, 0.518, 17.665], [6.235, 1.086, 20.082], [4.432, 7.424, 19.613], [0.943, 0.516, 19.559], [9.686, 7.632, 23.879], [9.672, 0.229, 16.416], [3.251, 7.824, 17.779], [4.671, 5.668, 18.321], [7.934, 5.147, 22.11], [9.682, 1.01, 22.397], [5.043, 8.1, 15.966], [9.684, 6.262, 22.404], [2.685, 4.82, 23.923], [4.078, 9.311, 19.784], [2.427, 0.534, 18.06], [9.905, 6.043, 20.164], [3.035, 9.667, 14.786], [2.684, 2.38, 23.861], [0.928, 2.419, 21.911], [9.684, -0.425, 23.93], [2.683, 1.008, 22.392], [7.932, 2.42, 21.908], [8.58, 5.667, 17.185], [9.683, 4.82, 23.923], [0.935, 5.144, 22.109], [8.354, 3.602, 18.916], [0.933, 7.67, 21.922], [1.516, 2.475, 16.951], [0.933, 8.926, 23.504], [6.184, 6.262, 22.402], [6.182, 2.377, 23.862], [4.402, 0.65, 19.254], [4.206, 2.728, 18.792], [0.602, 9.136, 19.379], [4.434, 5.144, 22.105], [2.683, 7.632, 23.876], [4.348, 6.021, 14.42], [6.746, 1.913, 14.582], [4.354, 8.186, 13.755], [2.84, 0.96, 13.466], [2.951, 5.24, 11.356], [5.587, 2.594, 16.308], [2.438, 5.164, 13.847], [9.113, 1.747, 11.502], [10.513, 1.366, 17.95], [3.077, 1.596, 15.88], [1.738, 3.047, 13.582], [3.189, 3.739, 20.072], [0.608, 6.425, 18.002], [0.5, 1.562, 15.493], [6.061, 6.254, 20.287], [0.209, 7.386, 16.076], [8.206, 9.214, 13.709], [10.171, 2.648, 13.675], [9.906, 7.624, 13.937], [4.934, -0.126, 17.47], [1.355, 3.54, 18.973], [8.842, 0.778, 14.612]]}, "run_times": ["melt and quench of 2 cells with the learned potential PET-MAD, 64 runs (166 atoms): 2,301 to 6,951 s each on 4 vCPUs (AMD EPYC, Intel Xeon).", "r²SCAN relaxation in VASP, 128 runs (166 atoms): 1,410 to 22,341 s each on 16 vCPUs (AMD EPYC, Intel Xeon).", "HSE06 single point in VASP, 4 runs (166 atoms): 1,555 to 2,785 s each on 16 vCPUs (AMD EPYC, Intel Xeon)."]}